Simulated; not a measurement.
{"formula": "BaNi(SO4)2", "space_group": "C2/m", "property": "electric field gradients and quadrupole couplings", "method": {"name": "r²SCAN+U (U = 2.4 eV on Ni)", "program": "our DFT code", "known_error": "In our tests on 74 crystals, none a known magnet or with a U, 83 quadrupole couplings lay typically 10% from the measured ones, but small ones can be far off, and in four salts with nearly degenerate d orbitals Fe's Mössbauer splittings were mostly 1.6 to 3 times too large."}, "notes": ["The gradients are for atoms at rest. Vzz is the tensor's principal value of largest size. A coupling is the size of eQVzz/h, for the isotope's tabulated quadrupole moment Q (Stone, IAEA, INDC(NDS)-0833, 2021). A site's number counts its element's sites in the structure's order.", "The gradient at Ni is less sure than the known error says. In our repeats of gradients over 0.3 × 10²¹ V/m² that passed our other checks, our DFT code's and VASP's sizes differed by over a quarter at 17 of 48 sites of Ni and 12 of 44 of Ir, against 4% of all others.", "The gradients are those of the magnetic state, whose order, uneven filling of the orbitals or slight distortion can give a site a gradient or an asymmetry that the structure's symmetry forbids. Where it makes a site's atoms differ, the largest is given. An NQR line leaves out the hyperfine field of that order, which would split it.", "The remaining notes are on the crystal's structure and ground state.", "In our tests on oxides of divalent Mn or Ni, the gap in r²SCAN with a U was mostly too narrow, by up to 1.8 eV.", "r²SCAN+U can choose the wrong magnetic order, or give one to a crystal that really has none."], "values": {"sites": {"Ba": {"Vzz_1e21_V_per_m2": -15.2, "asymmetry": 0.4, "isotope": "137Ba", "quadrupole_coupling_size_MHz": 86.7, "highest_NQR_line_MHz": 44.5}, "Ni": {"Vzz_1e21_V_per_m2": -1.44, "asymmetry": 0.22, "isotope": "61Ni", "quadrupole_coupling_size_MHz": 5.62, "highest_NQR_line_MHz": 2.83}, "S": {"Vzz_1e21_V_per_m2": -0.68, "asymmetry": 0.18, "isotope": "33S", "quadrupole_coupling_size_MHz": 1.13, "highest_NQR_line_MHz": 0.57}, "O1": {"Vzz_1e21_V_per_m2": 14.3, "asymmetry": 0.23, "Vzz_axis": "towards a neighbouring S", "isotope": "17O", "quadrupole_coupling_size_MHz": 8.83, "highest_NQR_line_MHz": 2.62}, "O2": {"Vzz_1e21_V_per_m2": 13.4, "asymmetry": 0.01, "Vzz_axis": "towards a neighbouring S", "isotope": "17O", "quadrupole_coupling_size_MHz": 8.27, "highest_NQR_line_MHz": 2.48}, "O3": {"Vzz_1e21_V_per_m2": 13.9, "asymmetry": 0.2, "Vzz_axis": "towards a neighbouring S", "isotope": "17O", "quadrupole_coupling_size_MHz": 8.63, "highest_NQR_line_MHz": 2.57}}}, "structure": {"cell": {"a": 8.174, "b": 5.219, "c": 7.735, "beta": 95.56}, "sites": [["Ba", "2a", 0, 0, 0], ["Ni", "2c", 0, 0, 0.5], ["S", "4i", 0.375, 0, 0.7051], ["O", "4i", 0.2444, 0, 0.5641], ["O", "4i", 0.3157, 0, 0.8813], ["O", "8j", 0.02, 0.268, 0.3053]], "relaxed_in": "r²SCAN+U (U = 2.4 eV on Ni)", "starting_structure": "a calculated one from the Alexandria database"}, "ground_state": {"method": "r²SCAN+U", "program": "our DFT code", "energy_above_hull_meV_per_atom": 16, "magnetic_order": "antiferromagnetic"}, "notes_on_the_results": {"notes": ["By Löwdin's projections, O1's p orbital along the axis of Vzz holds 1.47 electrons, and the two across it 1.79 each on average; O2's p orbital along the axis of Vzz holds 1.44 electrons, and the two across it 1.78 each on average; O3's p orbital along the axis of Vzz holds 1.46 electrons, and the two across it 1.80 each on average. These counts move charge from anions to cations, so they compare only between sites with like neighbours, and to about 0.03 electron. In our tests such counts followed large changes of a gradient, but not always those of about 10%."]}, "run_times": {"this_property": ["Our DFT code, r²SCAN+U single point with electric field gradients (24 atoms, 128 k-points, spin-polarised): 69 s on 16 vCPUs (AMD EPYC).", "Our DFT code, r²SCAN+U single point (24 atoms, 128 k-points, spin-polarised): 63 s on 16 vCPUs (AMD EPYC).", "Together these used 35 vCPU-minutes."]}}